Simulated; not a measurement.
{"material": "amorphous Ta₇₆La₂₄ oxide", "nominal_atomic_percent": {"La": 7.36, "O": 69.33, "Ta": 23.31}, "how_its_cells_were_made": "The learned potential PET-MAD-S 1.6 cooled 6 melts of about 100 atoms (starting temperature 3900 to 4500 K) at 86 to 99 K/ps, with its pressure corrected to DFT's, to 45% of their starting temperature, and then to 300 K in a few ps. VASP, in r²SCAN+rVV10 without spin, then relaxed each glass's atoms and volume at 0 K. Springs kept the hot anions from pairing. So fast a quench leaves more disorder than a real glass has, and the composition may really crystallise or unmix.", "cell": "Number 5 of 6. One cell's values scatter about the glass's.", "atoms_in_the_cell": {"La": 7, "O": 68, "Ta": 23}, "structure": {"method": "A learned potential's quench, last relaxed in r²SCAN+rVV10 by our DFT code.", "cubic_cell_side_angstrom": 11.303, "positions_angstrom": {"La": [[6.27, 7.16, 7.74], [1.21, 6.29, 0.06], [4.34, 2.36, 5.36], [3.91, 9.96, 6.76], [8.22, 10.18, 2.89], [0.57, 8.57, 4.04], [8.44, 1.33, 10.42]], "O": [[6.17, 10.31, 0.62], [1.18, 9.96, 2.05], [8.27, 8.24, 7.19], [1.61, 6.87, 2.64], [8.86, 3.85, 2.92], [0.35, 6.96, 6.32], [5.54, 8.82, 3.11], [11.22, 3.88, 11.0], [4.39, 6.4, 3.8], [10.42, 9.28, 8.53], [9.96, 5.83, 1.35], [10.33, 11.07, 3.48], [9.94, 10.63, 0.89], [1.05, 2.15, 8.9], [7.4, 5.89, 3.16], [6.13, 0.61, 9.81], [5.67, 9.6, 8.19], [9.0, 5.06, 5.75], [0.98, 9.61, 10.42], [10.82, 9.37, 6.08], [2.91, 9.18, 4.31], [10.0, 8.54, 2.61], [2.01, 9.11, 7.6], [1.2, 1.38, 3.1], [8.51, 10.95, 5.46], [2.29, 2.83, 0.07], [10.54, 1.9, 1.07], [10.38, 6.43, 4.04], [3.96, 6.43, 7.57], [11.04, 3.43, 5.12], [10.61, 0.59, 9.99], [10.11, 8.08, 10.95], [5.51, 8.31, 5.73], [4.25, 0.03, 4.91], [11.17, 4.55, 7.4], [5.02, 3.54, 7.3], [4.68, 2.24, 1.1], [4.24, 0.93, 7.59], [7.5, 1.25, 1.24], [5.81, 5.28, 9.06], [6.58, 5.86, 5.55], [1.47, 5.14, 4.68], [0.37, 3.93, 2.46], [3.86, 10.18, 10.36], [1.8, 2.17, 5.72], [0.84, 6.96, 9.18], [8.35, 9.81, 10.23], [3.17, 5.16, 10.17], [2.66, 8.16, 0.54], [8.14, 6.19, 10.04], [8.33, 2.59, 5.08], [6.83, 1.61, 7.08], [7.85, 7.87, 1.34], [3.06, 3.57, 3.65], [6.32, 8.15, 10.21], [7.18, 3.01, 9.3], [5.96, 0.19, 3.14], [4.43, 3.0, 9.73], [3.74, 10.81, 1.75], [7.91, 8.12, 4.06], [8.72, 11.29, 7.98], [6.01, 3.52, 4.26], [5.76, 4.59, 0.34], [2.39, 3.97, 7.54], [10.28, 1.91, 7.08], [1.35, 0.51, 0.38], [8.53, 3.69, 0.09], [3.12, 5.03, 1.46]], "Ta": [[5.49, 1.98, 8.45], [6.13, 7.28, 4.32], [7.07, 4.6, 10.34], [5.69, 9.97, 10.03], [1.23, 3.06, 3.93], [4.25, 10.12, 3.44], [0.71, 2.89, 7.17], [5.77, 0.71, 1.39], [9.2, 9.76, 6.94], [3.92, 3.78, 0.2], [7.61, 4.35, 4.45], [10.44, 10.0, 10.43], [0.53, 8.12, 7.81], [8.58, 1.33, 6.4], [9.96, 3.87, 1.42], [2.8, 5.61, 3.27], [2.4, 9.93, 0.39], [0.66, 2.12, 10.76], [10.85, 5.3, 5.63], [0.06, 0.24, 2.04], [8.21, 7.94, 10.86], [3.85, 4.81, 8.37], [9.09, 6.93, 2.75]]}}, "density": {"method": "The volume that VASP's r²SCAN+rVV10 gave after the learned potential's quench.", "known_error": "It was 4% from the measured density (root mean square) in 45 oxide glasses and dense films.", "g_per_cm3": 7.16}, "thermal_conductivity": {"method": "Calculated by the harmonic theory of Allen and Feldman, in r²SCAN+rVV10 without spin, by our plane-wave PAW DFT code. That relaxed the cell's atoms again at its volume, to 0.003 eV/Å, and found its force constants by perturbation theory, at 500 eV and Γ. They were interpolated to 4×4×4 wavevectors, with the long-ranged forces of the Born charges. A mode's diffusivity sums its couplings to the others by the heat flux, and we gave that sum's delta function a Gaussian's standard deviation of 1 meV, which is four spacings of the lower half of the modes. The modes have Bose–Einstein statistics, and the structure is frozen at every temperature. Anharmonicity, the long free paths of sound waves, any electrons' heat and a film's interfaces are left out.", "known_error": "It usually reads low, and it failed its check on films. For about 55 bulk oxide glasses at room temperature, it gave a median 0.8 of the measured value, and 0.65 to 1.1 for eight in ten. About a quarter of those were measured as diffusivities, which we multiplied by our own heat capacities. For 19 oxide and nitride films the median was 0.8 too, but that range was 0.5 to 1.6, and it predicted the changes between one laboratory's films no better than assuming none. In–Zn and In–Ga–Zn oxides read 0.45 to 0.75, and no oxide of Hf or Zr could be checked. Other temperatures are nearly unchecked, and the cold values can be much lower still, as Si₃N₄'s was at 100 K.", "cautions": ["Some of these results are doubtful; see the notes after them."], "at_300_k_w_per_m_k": 0.659, "along_x_y_and_z_at_300_k_w_per_m_k": [0.723, 0.631, 0.623], "by_temperature_w_per_m_k": {"100 K": 0.359, "150 K": 0.474, "200 K": 0.556, "250 K": 0.615, "300 K": 0.659, "400 K": 0.716, "500 K": 0.749, "600 K": 0.77}, "notes_on_the_results": {"cautions": ["In this cell, some interpolated modes away from Γ are imaginary, and are left out."]}}, "dielectric_response": {"method": "Perturbation theory in r²SCAN+rVV10 by our DFT code, on a shifted 2×2×2 mesh, with the ions' part from the harmonic modes at Γ. One soft mode can dominate that part in a cell.", "known_error": "These weren't themselves checked against measurements. In 356 oxide cells both constants were a median 2% above those of a method in VASP, whose static constant erred by about 25% against measured oxides. That one was 1.6 to 1.8 times too high for five of nine films with much La or Zr, and only 0.4 to 0.6 of the four highest measured constants, those of Nb₂O₅, SrTa₂O₆, LaLuO₃ and a bismuth borate.", "electronic_dielectric_constant": 4.11, "static_dielectric_constant": 21.6, "mean_born_charges_e": {"La": 4.48, "O": -2.47, "Ta": 5.95}}, "run_times": ["r²SCAN+rVV10 relaxation, perturbation theory with a field and Allen–Feldman sums in our DFT code (98 atoms): 586 s on 16 vCPUs (AMD EPYC)."]}